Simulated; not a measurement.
{"title": "Diffusion of Na through W, by vacancies", "series": ["Guests in W, on the host's site", "Na in elemental metals, on the host's site"], "method": "Plane-wave PAW DFT in our DFT code, in a neutral periodic cell of the ideal crystal, of fixed size, at 0 K, with no zero-point energy or spin–orbit coupling. The learned potential PET-OMat-S 1.0 proposed starting structures, and gives none of the values. r²SCAN relaxed them with quicker settings: a 2×2×2 k-mesh, a smearing of 0.2 eV, coarser grids, larger cores for a host's late metals, and plane waves that fade out around 390 eV. r²SCAN's energies are single points at those structures, on a 5×5×5 mesh (interpolated from a coarser one) with that cutoff at 390 eV and a search for lower electronic and magnetic states, and are extrapolated from a smearing of 0.1 eV to none. PBEsol, RPBE and optB86b-vdW gave single points on the coarse mesh, with spin only where r²SCAN has moments and with those structures stretched to each one's own lattice, and take r²SCAN's correction for the mesh.", "search": "The potential found 3 forms and tried 17 paths between them. r²SCAN then made 4 relaxations, screened the saddles that could matter by single points, and made 2 climbing-image elastic bands, from bent starts. No saddle's vibrations were calculated. The search allows one vacancy, within 5.0 Å of the guest, and at most one host atom on a wrong site, so it leaves out clusters of vacancies. This is diffusion through the perfect lattice, while in a real film grain boundaries are often much faster.", "definitions": "The migration barrier is the highest saddle of the lowest path found on which the guest can travel without end, over the defect's lowest form. The pair has to travel as a whole, so the vacancy must also get round the guest, or leave it and come back. A binding energy is positive where the two attract. The activation energies are the highest saddle over the lone guest on its site, with and without the cost of making the vacancy, and hold at low temperature while few guests are paired. But where a vacancy costs less than the binding energy, most guests on these sites are paired in equilibrium, so the one with equilibrium vacancies counts from the pair, and equals the migration barrier. Clusters aren't allowed for. A guest that prefers another sort of site has to pay that difference too. A removed host atom joins the host. A relaxation volume is by how much the defect would swell a free crystal, and directions are on the conventional cell's three axes.", "known_errors": "Against measurements, the main method's activation energies were 7% off on average (0.23 eV, and at worst 32% too low, for Pt in Pt) for self-diffusion in 9 metals, and 6% off on average (0.22 eV, and at worst 17% too high, for Al in Zr) for 14 solutes in Ni, W, Ti and Zr. Differences between guests in one host were off by 0.28 eV, which is 74% of their mean size, and 10 of the 11 over 0.3 eV had the right sign. That misses our mark for the differences. The barrier wasn't checked apart from the other terms. In tests, a final mesh 1.6 times as dense moved 9 barriers by 0.01 eV on average (0.4% of their size, and 0.03 eV at most), and 21 vacancies' formation energies by 0.03 eV on average (1.4% of their size, and 0.13 eV at most). Cells of twice the size moved 14 barriers by 0.09 eV on average (3.0% of their size, and 0.39 eV at most), and 12 vacancies' formation energies by 0.07 eV on average (2.3% of their size, and 0.29 eV at most). VASP in our DFT code's place moved 7 barriers by 0.01 eV on average (0.3% of their size, and 0.02 eV at most), and 4 vacancies' formation energies by 0.01 eV on average (0.3% of their size, and 0.02 eV at most). The search can miss a lower path or form. Of 53 routes that a test searched again, twice as hard and with other potentials, 4 ended with a saddle or a resting form over 0.1 eV lower, and 2 with one that much higher, by up to 23% of the barrier. Binding energies are less sure in proportion. The denser mesh moved 7 of them by 0.03 eV on average (9% of their size, and 0.06 eV at most), and the larger cells moved 10 by 0.04 eV (10%, and 0.14 eV at most).", "host": {"name": "W", "structure": "body-centred cubic", "space_group": "Im-3m (229)", "r²SCAN lattice constants, Å": [3.169, 3.169, 3.169], "r²SCAN bulk modulus, GPa": 319, "supercell": "108 sites, at least 13.44 Å from their images"}, "values": {"migration barrier, eV": {"r²SCAN": 1.85, "PBEsol": 1.74, "RPBE": 1.65, "optB86b-vdW": 1.71}, "vacancy's formation energy, eV": {"r²SCAN": 3.61, "PBEsol": 3.41, "RPBE": 3.24, "optB86b-vdW": 3.27}, "activation energy with equilibrium vacancies, eV": {"r²SCAN": 5.15, "PBEsol": 4.89, "RPBE": 4.6, "optB86b-vdW": 4.74}, "binding energy of the lowest pair, eV": {"r²SCAN": 0.31, "PBEsol": 0.27, "RPBE": 0.29, "optB86b-vdW": 0.24}, "activation energy at a fixed concentration of vacancies, eV": {"r²SCAN": 1.54, "PBEsol": 1.48, "RPBE": 1.36, "optB86b-vdW": 1.47}, "r²SCAN binding energy of a pair 4.48 Å apart, partly with the quicker settings, eV": -0.06, "the path's highest hop that moves the guest": {"in which": "the guest moves 2.17 Å", "its top over the lowest pair, eV": {"r²SCAN": 0.43, "PBEsol": 0.41, "RPBE": 0.39, "optB86b-vdW": 0.41}}, "directions": "That barrier is for travel in all three dimensions.", "agreement": "r²SCAN, PBEsol, RPBE and optB86b-vdW put the migration barrier from 1.65 to 1.85 eV, a spread of 11% of r²SCAN's value."}, "rates": {"about": "Each is log₁₀ of a rate in s⁻¹, as ν exp(−E/kT) with that functional's energy. ν is 2.6 THz, the frequency in a sine-shaped well of the limiting hop's r²SCAN height, length and mass. That leaves out the entropy and the number of equivalent hops, which can add two or more decades, and an error of 0.1 eV is 0.75 decades at 400 °C.", "one pair's passages over the highest saddle": {"100 °C": {"r²SCAN": -12.6, "PBEsol": -11.1, "RPBE": -9.9, "optB86b-vdW": -10.6}, "400 °C": {"r²SCAN": -1.4, "PBEsol": -0.6, "RPBE": 0.1, "optB86b-vdW": -0.4}, "800 °C": {"r²SCAN": 3.7, "PBEsol": 4.2, "RPBE": 4.7, "optB86b-vdW": 4.4}}, "one guest atom's, with equilibrium vacancies": {"100 °C": {"r²SCAN": -57.1, "PBEsol": -53.7, "RPBE": -49.7, "optB86b-vdW": -51.6}, "400 °C": {"r²SCAN": -26.1, "PBEsol": -24.2, "RPBE": -22.0, "optB86b-vdW": -23.1}, "800 °C": {"r²SCAN": -11.8, "PBEsol": -10.6, "RPBE": -9.2, "optB86b-vdW": -9.9}}}, "the lowest form, in r²SCAN": {"form": "The guest is on a site of W, 0.29 Å from its centre. Empty site: W (2.5 Å from the guest).", "guest's nearest atoms' distances, Å": {"W": [2.73, 2.73, 2.73, 2.86, 2.86, 2.86, 3.01, 3.01, 3.01, 3.03, 3.32, 3.32, 3.32]}, "guest's Bader charge, e": 0.72, "guest's Bader volume, Å³": 6.7, "guest's moment, μB": 0.0, "relaxation volume, Å³": -3.4, "atoms around the guest (x y z from it, Å)": "W 1.79 -1.46 -1.46; W -1.46 -1.46 1.79; W -1.46 1.79 -1.46; W 1.75 -1.44 1.75; W 1.75 1.75 -1.44; W -1.44 1.75 1.75; W -3.00 0.16 0.16; W 0.17 0.16 -3.01; W 0.17 -3.01 0.16; W 1.75 1.75 1.75; W 0.17 0.16 3.31; W 0.17 3.31 0.16; W 3.31 0.16 0.16"}, "the highest saddle, in r²SCAN": {"on a hop in which": "an atom of W moves 2.65 Å", "that atom's nearest atoms' distances, Å": {"W": [2.66, 2.67, 2.67, 2.71, 2.71, 2.72, 3.25, 3.25], "Na": [3.14]}, "guest's nearest atoms' distances, Å": {"W": [2.74, 2.75, 2.75, 2.83, 2.84, 2.84, 2.93, 3.06, 3.1, 3.1, 3.14, 3.24, 3.25, 3.25]}, "guest's Bader charge, e": 0.72, "guest's Bader volume, Å³": 6.4, "guest's moment, μB": 0.0, "relaxation volume, Å³": -2.7, "atoms around the guest (x y z from it, Å)": "W 1.73 -1.50 -1.50; W -1.52 1.72 -1.51; W -1.52 -1.51 1.72; W -1.50 1.70 1.70; W 1.70 1.71 -1.50; W 1.70 -1.50 1.71; W 1.69 1.70 1.70; W -3.06 0.09 0.09; W 0.13 0.16 -3.09; W 0.13 -3.09 0.16; W -0.83 -2.14 -2.14; W 3.24 0.10 0.10; W 0.10 3.25 0.10; W 0.10 0.10 3.25"}, "path": {"about": "Energies here are r²SCAN's with the quicker settings, over form A, which is the lowest with the final ones. These hops can be repeated without end, and each round advances the guest by 0.91 Å along [1 1 -1] on average.", "forms": {"A": {"energy, eV": 0.0, "form": "The guest is on a site of W, 0.29 Å from its centre. Empty site: W (2.5 Å from the guest)."}, "B": {"energy, eV": 0.37, "form": "The guest is on a site of W, 0.01 Å from its centre. Empty site: W (4.5 Å from the guest)."}}, "hops": [{"from": "A", "to": "B", "in which": "an atom of W moves 2.65 Å", "top, eV": 1.83}, {"from": "B", "to": "A", "in which": "an atom of W moves 2.65 Å", "top, eV": 1.83}, {"from": "A", "to": "A", "in which": "the guest moves 2.17 Å", "top, eV": 0.43}]}, "run_times": ["r²SCAN relaxation of the perfect supercell, in our DFT code (108 atoms): 88 s on 16 vCPUs (AMD EPYC).", "r²SCAN single points at the full cutoff, on the fine mesh with a search for lower electronic states, and on the coarse mesh, in our DFT code, 6 runs (107 to 108 atoms): 677 to 1,673 s each on 16 vCPUs (AMD EPYC, Intel Xeon, Intel Xeon 6975P-C).", "single points in PBEsol, RPBE, optB86b-vdW, in our DFT code, 4 runs (107 to 108 atoms): 167 to 1,057 s each on 8 vCPUs (AMD EPYC, Intel Xeon).", "relaxations of a reference crystal or molecule in each functional, in our DFT code, 4 runs (1 to 2 atoms): 4 to 18 s each on 8 vCPUs (AMD EPYC).", "a search for forms and paths with the learned potential PET-OMat-S 1.0, which only proposes structures (107 atoms): 233 s on 8 vCPUs (Intel Xeon).", "a stretch of the search for the lowest path, which is many r²SCAN relaxations and elastic bands, in our DFT code (107 atoms): 1,447 s on 16 vCPUs (Intel Xeon).", "a search for single sites' forms with the learned potential PET-OMat-S 1.0, which only proposes structures, 2 runs (107 to 108 atoms): 51 to 94 s each on 4 vCPUs (AMD EPYC, Intel Xeon).", "r²SCAN relaxations of one site, in our DFT code, 2 runs (107 to 108 atoms): 116 to 191 s each on 8 vCPUs (AMD EPYC)."]}